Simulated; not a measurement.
{"series": "Core levels after a step on hydroxylated wurtzite ZnO(0001), with 5.6 bridging OH per nm²: HfL₄ binds at O–H and loses L as HL", "what_changes": "the ligand L", "about": "These values are gathered from the members' own records, and the series may have further members that aren't given here. A pair of members is compared in the methods that have both. The methods disagree on it if two put it in opposite orders, each by more than any stated margin, and it's otherwise too close to tell if one is within that margin. Signs are counted likewise. A percentage is null where the mean size is within the margin. Agreement between methods doesn't show that they're right.", "quantities": [{"quantity": "Hf 4f7/2 binding energy from the clean face's vacuum level, in eV", "methods_and_checks": ["Plane-wave PAW DFT in VASP 6.6.1, as the difference of total energies with and without a core hole, corrected on a surface for the hole's periodic images. Each functional takes the same structure, which r²SCAN+rVV10 in our DFT code relaxed, mostly from a learned potential's proposal. Each element's binding energies are tied to one measured line, so the functionals' agreement on their size shows little, and it's their changes between members that test them. The runs have a frozen core, and on our test molecules r²SCAN's 2p shifts of Al, Si, P and S were on average 6 to 7% larger than all-electron PySCF's, by up to 0.6 eV, and some metals' were off by as large a share or more. A small shift whose initial- and final-state parts nearly cancel can be off by a larger one. A member with unlike atoms of an element gives the sort that its note names. Unless the quantity names an element, that atom can be of another element from one member to the next, as the one that binds comes first. Outside metals each face has its own zero, its vacuum level, so a change of binding energy between faces includes that of their potentials, and spectra wouldn't show it as it stands. Members can differ in their site and coverage, and their own records have the known errors."], "members": [{"member": "Cl", "note": "4f7/2 of Hf in Cl3Hf, bonded to 3 Cl, and to 2 O of the surface; its own record has a doubt; its sort is unchecked against measurements", "r²SCAN": 19.33, "HSE06": 19.3, "PBEsol": 19.0}, {"member": "NMe₂", "note": "4f7/2 of Hf in C6H18HfN3, bonded to 3 N, and to 2 O of the surface; its own record has a doubt; its sort is unchecked against measurements", "r²SCAN": 18.42, "HSE06": 18.34, "PBEsol": 18.18}], "agreement": {"margin": 0.1, "all methods": {"on_each_member's_sign": {"agree": 2, "disagree": 0}, "on_each_pair's_order": {"agree": 1, "disagree": 0}}, "HSE06 against r²SCAN": {"on_each_member's_sign": {"agree": 2, "disagree": 0}, "on_each_pair's_order": {"agree": 1, "disagree": 0}, "mean_difference": -0.055, "mean_absolute_difference_as_percent_of_the_mean_size": 0.3, "mean_absolute_difference_in_changes_between_members_as_percent_of_their_mean_size": 5.5}, "PBEsol against r²SCAN": {"on_each_member's_sign": {"agree": 2, "disagree": 0}, "on_each_pair's_order": {"agree": 1, "disagree": 0}, "mean_difference": -0.285, "mean_absolute_difference_as_percent_of_the_mean_size": 1.5, "mean_absolute_difference_in_changes_between_members_as_percent_of_their_mean_size": 9.9}}}, {"quantity": "shift from the substrate's own line, of a surface atom that the species has changed, in eV", "methods_and_checks": ["Plane-wave PAW DFT in VASP 6.6.1, as the difference of total energies with and without a core hole, corrected on a surface for the hole's periodic images. Each functional takes the same structure, which r²SCAN+rVV10 in our DFT code relaxed, mostly from a learned potential's proposal. Each element's binding energies are tied to one measured line, so the functionals' agreement on their size shows little, and it's their changes between members that test them. The runs have a frozen core, and on our test molecules r²SCAN's 2p shifts of Al, Si, P and S were on average 6 to 7% larger than all-electron PySCF's, by up to 0.6 eV, and some metals' were off by as large a share or more. A small shift whose initial- and final-state parts nearly cancel can be off by a larger one. A member with unlike atoms of an element gives the sort that its note names. Unless the quantity names an element, that atom can be of another element from one member to the next, as the one that binds comes first. Outside metals each face has its own zero, its vacuum level, so a change of binding energy between faces includes that of their potentials, and spectra wouldn't show it as it stands. Members can differ in their site and coverage, and their own records have the known errors."], "members": [{"member": "Cl", "note": "1s of surface O bonded to Zn, and to Hf of the species; its own record has a doubt; its sort is unchecked against measurements. Its polar slab has a field that, by a PBEsol test of one ending, lowers the top's lines against the substrate's own by roughly 0.2 eV, which can be most of a shift.", "r²SCAN": -0.78, "HSE06": -0.71, "PBEsol": -0.86}, {"member": "NMe₂", "note": "1s of surface O bonded to Zn, and to Hf of the species; its own record has a doubt; its sort is unchecked against measurements. Its polar slab has a field that, by a PBEsol test of one ending, lowers the top's lines against the substrate's own by roughly 0.2 eV, which can be most of a shift.", "r²SCAN": -0.92, "HSE06": -0.9, "PBEsol": -0.92}], "agreement": {"margin": 0.1, "all methods": {"on_each_member's_sign": {"agree": 2, "disagree": 0}, "on_each_pair's_order": {"agree": 0, "disagree": 0, "too_close_to_tell": 1}}, "HSE06 against r²SCAN": {"on_each_member's_sign": {"agree": 2, "disagree": 0}, "on_each_pair's_order": {"agree": 1, "disagree": 0}, "mean_difference": 0.045, "mean_absolute_difference_as_percent_of_the_mean_size": 5.3, "mean_absolute_difference_in_changes_between_members_as_percent_of_their_mean_size": 35.7}, "PBEsol against r²SCAN": {"on_each_member's_sign": {"agree": 2, "disagree": 0}, "on_each_pair's_order": {"agree": 0, "disagree": 0, "too_close_to_tell": 1}, "mean_difference": -0.04, "mean_absolute_difference_as_percent_of_the_mean_size": 4.7, "mean_absolute_difference_in_changes_between_members_as_percent_of_their_mean_size": 57.1}}}]}